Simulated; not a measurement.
{"formula": "Sc2GeBr2", "space_group": "R-3m", "property": "effective masses", "method": {"name": "r²SCAN+rVV10 without spin–orbit coupling or phonons, as the bare bands' conductivity masses, averaged over each edge's carriers at 300 K", "program": "The DFT code and BoltzTraP2 26.3.1", "known_error": "Our tests don't cover masses that fail their checks, or that are from a gap under 0.1 eV."}, "caution": "Some of these results are doubtful; see the notes after them.", "values": {"electron_mass_mₑ": null, "hole_mass_mₑ": null}, "structure": {"cell": {"a": 3.855, "c": 28.653}, "sites": [["Sc", "6c", 0, 0, 0.3861], ["Ge", "3a", 0, 0, 0], ["Br", "6c", 0, 0, 0.222]], "relaxed_in": "r²SCAN+rVV10", "starting_structure": "a calculated one, made by putting other elements into a structure from the Materials Project or the Crystallography Open Database and relaxing it with the learned potential PET-OMat"}, "ground_state": {"method": "r²SCAN+rVV10", "program": "dft", "energy_above_hull_meV_per_atom": 0, "magnetic_order": "none"}, "notes_on_the_results": {"notes": ["Carrier masses, by BoltzTraP2 on the DFT code's bands in r²SCAN+rVV10 without spin–orbit coupling, whose gap is 0.09 eV. They are averaged over the carriers in all of a band edge's valleys at 300 K, with one relaxation time. Below, k is in the reciprocal axes of the conventional cell. The figures in these notes are only a guide, and aren't given as values.", "Electrons, whose edge lies at the zone-boundary point k = (0.5, 0, 0.5): 0.29 mₑ in the ab plane and 25.2 along c, with a harmonic mean of 0.43. Their density-of-states mass, with all bands and valleys, is 2.54 mₑ. At the edge's own wavevector, the next band lies 1.88 eV higher. Among the states within 0.1 eV of the edge, that vertical distance falls to about 1.80 eV.", "Holes, whose edge lies at Γ: 0.56 mₑ in the ab plane and 17.1 along c, with a harmonic mean of 0.83. Their density-of-states mass, with all bands and valleys, is 2.06 mₑ. Two bands meet at the edge, to within 5 meV.", "With a gap under 0.1 eV the masses are unsure, since a slight error in the levels could close it, or change a light mass greatly.", "The remaining notes are on the crystal's structure and ground state.", "In r²SCAN+rVV10, a gap as narrow as this crystal's is often half the real one, or less."]}, "run_times": {"this_property": ["r²SCAN+rVV10 single point with band energies, 3 runs (5 atoms, 432 k-points): from 4 s (bands at 1 k-point) to 7 s (bands at 60 k-points) on 4 vCPUs (AMD EPYC), summing to 17 s.", "r²SCAN+rVV10 single point with band energies, 4 runs (5 atoms, 432 k-points): from 6 s (bands at 224 k-points) to 6 s (bands at 320 k-points) on 16 vCPUs (AMD EPYC), summing to 24 s.", "BoltzTraP2, band interpolation and Boltzmann transport (5 atoms, 3 bands, 693 irreducible k-points): 48 s on 4 vCPUs (AMD EPYC).", "Together these used 11 vCPU-minutes."]}}